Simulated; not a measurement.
{"formula": "Y3Co2Ga", "space_group": "P4/mmm", "property": "magnetocrystalline anisotropy and orbital moments", "method": {"name": "r²SCAN with spin–orbit coupling, in the projected form, by second variation, summed by tetrahedra", "program": "dft", "known_error": "On 20 ferromagnetic metals in our tests, given their measured structures and orders, it had the measured easy direction for 16 and the anisotropy constant within a factor of two for 10, but another order can reverse its sign. r²SCAN has no unique form for spins that can tilt. On 60 random magnets with small cells, in the DFT code but with smearing, older PAW data and coarser k-meshes, the spin–orbit part in its multicollinear form, which we trust less, differed from the projected form's by a median of 21%, and had the other sign for 6. In the projected form, second variation came within 10% of self-consistent runs for 56 of the 58 of those that had both."}, "notes": ["The anisotropy is for 0 K, and includes the dipolar energy. We haven't tested the orbital moments against measurements.", "An element's sites are numbered as they come in the structure.", "The remaining notes are on the crystal's structure and ground state.", "r²SCAN puts the magnetic metals Cr, Fe and Co too low in energy beside many of their compounds, so one that has been made can seem unstable, most of all where that element is among its competing phases.", "r²SCAN can give a metal moments that are too large, or that the real one lacks, and can choose the wrong order."], "caution": "The crystal's structure or ground state is in some doubt; see the notes after the results.", "structure": {"cell": {"a": 3.457, "c": 10.428}, "sites": [["Y", "1a", 0, 0, 0], ["Y", "2g", 0, 0, 0.3196], ["Co", "2h", 0.5, 0.5, 0.1662], ["Ga", "1d", 0.5, 0.5, 0.5]], "relaxed_in": "r²SCAN", "starting_structure": "a guess, made by putting other elements into a known structure and scaling its cell"}, "values": {"anisotropy_constant_MJ_per_m3": -0.033, "anisotropy_energy_meV_per_magnetic_atom": -0.013, "easy_plane_at_right_angles_to": "c", "direction_is_clear_of_the_k_point_error": true, "orbital_moments_μB": {"spins along c": {"Y1": -0.012, "Y2": -0.008, "Co": 0.057}, "spins along a": {"Y1": -0.011, "Y2": -0.006, "Co": 0.06}}}, "ground_state": {"method": "r²SCAN", "program": "dft", "energy_above_hull_meV_per_atom": 37, "magnetic_order": "antiferromagnetic"}, "notes_on_the_results": {"notes": ["In the calculated order, spins are parallel out to 6.91 Å, and opposed in all of the Co–Co pairs at 6.96 Å and in none at 7.73 Å. The real crystal's pattern can be another.", "Spin–orbit coupling is added to the collinear state by second variation. In r²SCAN the spin moments within atomic spheres are Y1 ±0.30, Y2 ±0.17, Co ±1.50 μB.", "The spins lie in the plane at right angles to c. Along c they cost 0.0129 meV per magnetic atom more, so K = −0.0331 MJ/m³, to within about 0.0058 from the k-points and how they are summed.", "In meV per magnetic atom, the energy along a less that along c is made of −0.0135 from spin–orbit coupling in second variation with smearing, +0.0045 from removing the smearing and −0.0039 from the dipolar fields between the atoms (without a sample's shape). Half the change in each element's spin–orbit energy is Y −0.0090, Co −0.0012, Ga −0.0041. That splits what two elements cause together equally between them, and would add up to the first part if second order were exact.", "Orbital moments are means over a site's atoms, projected on orthogonalised (Löwdin) atomic orbitals, in second variation, and positive where parallel to the atom's spin.", "The dipolar part is summed over the spin density of the run without spin–orbit coupling. It leaves out each atom's field on itself, taking an atom to be all the points that lie nearest to it. With touching spheres as the atoms, it would be −0.0032 meV per magnetic atom, in place of −0.0039.", "In its projected form, r²SCAN sees the spin density only along the direction that is being tested, so a tilt of the spins away from that direction has no exchange field.", "The finest k-mesh has 1,296 points. The directions' energies are summed on it by tetrahedra, which have no smearing but converge more slowly with the k-mesh. The density, the spin and orbital moments and the elements' shares have a Gaussian smearing of 0.1 eV. The PAW data and the cutoff, of 561 eV, are the defaults of the DFT code.", "The remaining notes are on the crystal's structure and ground state.", "The crystal's relaxation moved far from the starting structure."]}, "run_times": {"this_property": ["r²SCAN single point (12 atoms, 162 k-points, spin-polarised): 20 s on 4 vCPUs (Intel Xeon).", "NumPy and SciPy, dipolar sum over the spin density: 6 s on 4 vCPUs (Intel Xeon).", "r²SCAN single point with force-theorem magnetic anisotropy, continued from the converged state, 2 runs (12 atoms, 162 k-points, spin-polarised): 92 s and 4.3 min (1,296-point k-mesh for the non-self-consistent bands) on 4 vCPUs (Intel Xeon).", "Together these used 25 vCPU-minutes."]}}